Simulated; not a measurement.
{"formula": "Ag2TaF8", "space_group": "C2/m", "property": "band gap", "method": {"name": "HSE06, without phonons or spin–orbit coupling", "program": "dft", "known_error": "In our tests HSE06 and r²SCAN disagreed on which magnets are half-metals, as on Co₂MnSi and Co₂FeSi, and we have no test of one spin's gap against measurement."}, "notes": ["HSE06 exaggerates a metal's splitting of the spins, and can make a half-metal of one that really has no such gap, or no moments.", "The calculation keeps the crystal's symmetry, so it could miss a gap that needs orbitals or charges to order, or atoms to pair.", "The remaining notes are on the crystal's structure and ground state.", "Without a U, r²SCAN+rVV10 can turn an insulating oxide or halide with moments into a metal.", "r²SCAN+rVV10 can give a metal moments that are too large, or that the real one lacks, and can choose the wrong order."], "caution": "The crystal's structure or ground state is in some doubt; see the notes after the results.", "structure": {"cell": {"a": 9.529, "b": 7.672, "c": 4.452, "beta": 104.98}, "sites": [["Ag", "4i", 0.3638, 0, 0.6791], ["Ta", "2a", 0, 0, 0], ["F", "4i", 0.1257, 0, 0.7311], ["F", "4i", 0.3922, 0, 0.1993], ["F", "8j", 0.1191, 0.1776, 0.2368]], "relaxed_in": "r²SCAN+rVV10", "starting_structure": "a calculated one from the Alexandria database"}, "values": {"band_gap_eV": 0.0, "gap_of_one_spin_eV": 5.23, "sizes_of_the_largest_moments_within_atomic_spheres_μB": {"Ag": 0.32, "F": 0.16}}, "ground_state": {"method": "r²SCAN+rVV10", "program": "dft", "energy_above_hull_meV_per_atom": 41, "band_gap_eV": 0.0, "band_gap_with_spin_orbit_eV": 0.0, "magnetic_order": "ferromagnetic", "kind_of_order_is_decided_in_this_method": false}, "notes_on_the_results": {"notes": ["It is a half-metal in HSE06: the majority spin has a gap of 5.23 eV, with the Fermi level about 1.2 eV above the gap's lower edge.", "In r²SCAN+rVV10 it is a half-metal too.", "The remaining notes are on the crystal's structure and ground state.", "The magnetic order is undecided, since the lowest states are too close to rank with confidence.", "The ground state's Fermi level lies about 0.5 eV below a gap of about 2.8 eV, with 1 hole between them for every 11 atoms."]}, "run_times": {"this_property": ["HSE06 single point with band energies, 2 runs (11 atoms, 108 k-points, bands at 7 k-points, spin-polarised): 4.0 to 5.1 min each on 16 vCPUs (AMD EPYC).", "PBEsol+U single point, 2 runs (11 atoms, 18 k-points, spin-polarised): 8 s each on 4 vCPUs (AMD EPYC).", "PBEsol+U search for the lowest filling of the orbitals (11 atoms, 18 k-points, spin-polarised, light settings): 14 s on 4 vCPUs (AMD EPYC).", "Together these used 2.5 vCPU-hours."]}}